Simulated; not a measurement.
{"series": "Ions by the loss of NH2 from BMe₃₋ₙ(NH2)ₙ, in the gas", "what_changes": "the number of Me ligands that NH2 replaces, n", "about": "These values are gathered from the members' own records, and the series may have further members that aren't given here. A pair of members is compared in the methods that have both. The methods disagree on it if two put it in opposite orders, each by more than any stated margin, and it's otherwise too close to tell if one is within that margin. Signs are counted likewise. A percentage is null where the mean size is within the margin. Agreement between methods doesn't show that they're right.", "quantities": [{"quantity": "the threshold at 0 K of dissociative attachment, with the electron on what is lost, in eV", "methods_and_checks": ["A threshold is the least energy that an electron has to bring for the parts at rest, with no barrier or resonance calculated, and a negative one means that the step gives out energy. Single points in PySCF, in a triple-zeta basis with diffuse functions (quadruple zeta for CCSD(T)), on ωB97X-D3(BJ) structures, with a shared spin–orbit shift and, unless the value is vertical, zero-point energy. A member may never have been made. Each ion has the lowest form that any start reached. Other isomers weren't searched for, and may lie lower. Thresholds of attachment aren't checked against measurements."], "members": [{"member": "e⁻ + BMe2(NH2) → BMe2 + NH2⁻", "ωB97M-V": 5.21, "PBE0-D3(BJ)": 5.13, "r²SCAN-D4": 4.96, "B2GP-PLYP-D3(BJ)": 5.11, "CCSD(T)": 5.09}, {"member": "e⁻ + BMe(NH2)2 → BMe(NH2) + NH2⁻", "ωB97M-V": 4.85, "PBE0-D3(BJ)": 4.76, "r²SCAN-D4": 4.59, "B2GP-PLYP-D3(BJ)": 4.75, "CCSD(T)": 4.7}, {"member": "e⁻ + B(NH2)3 → B(NH2)2 + NH2⁻", "ωB97M-V": 4.75, "PBE0-D3(BJ)": 4.65, "r²SCAN-D4": 4.48, "B2GP-PLYP-D3(BJ)": 4.64, "CCSD(T)": 4.61}], "agreement": {"margin": 0.05, "all methods": {"on_each_member's_sign": {"agree": 3, "disagree": 0}, "on_each_pair's_order": {"agree": 3, "disagree": 0}}, "PBE0-D3(BJ) against ωB97M-V": {"on_each_member's_sign": {"agree": 3, "disagree": 0}, "on_each_pair's_order": {"agree": 3, "disagree": 0}, "mean_difference": -0.09, "mean_absolute_difference_as_percent_of_the_mean_size": 1.8, "mean_absolute_difference_in_changes_between_members_as_percent_of_their_mean_size": 4.3}, "r²SCAN-D4 against ωB97M-V": {"on_each_member's_sign": {"agree": 3, "disagree": 0}, "on_each_pair's_order": {"agree": 3, "disagree": 0}, "mean_difference": -0.26, "mean_absolute_difference_as_percent_of_the_mean_size": 5.3, "mean_absolute_difference_in_changes_between_members_as_percent_of_their_mean_size": 4.3}, "B2GP-PLYP-D3(BJ) against ωB97M-V": {"on_each_member's_sign": {"agree": 3, "disagree": 0}, "on_each_pair's_order": {"agree": 3, "disagree": 0}, "mean_difference": -0.103, "mean_absolute_difference_as_percent_of_the_mean_size": 2.1, "mean_absolute_difference_in_changes_between_members_as_percent_of_their_mean_size": 2.2}, "CCSD(T) against ωB97M-V": {"on_each_member's_sign": {"agree": 3, "disagree": 0}, "on_each_pair's_order": {"agree": 3, "disagree": 0}, "mean_difference": -0.137, "mean_absolute_difference_as_percent_of_the_mean_size": 2.8, "mean_absolute_difference_in_changes_between_members_as_percent_of_their_mean_size": 6.5}}}, {"quantity": "the threshold at 0 K of dissociative ionisation, in eV", "methods_and_checks": ["A threshold is the least energy that an electron has to bring for the parts at rest, with no barrier or resonance calculated, and a negative one means that the step gives out energy. Single points in PySCF, in a triple-zeta basis with diffuse functions (quadruple zeta for CCSD(T)), on ωB97X-D3(BJ) structures, with a shared spin–orbit shift and, unless the value is vertical, zero-point energy. A member may never have been made. Each ion has the lowest form that any start reached. Other isomers weren't searched for, and may lie lower. The check that follows covers only the members that are marked as within it. On 16 measured thresholds of dissociative ionisation (of halomethanes, three hydrides and three carbonyls), ωB97M-V is off by a mean of 0.25 eV (2.1%), which passes the limit of 3% that was set beforehand, as do its trends."], "members": [{"member": "e⁻ + BMe2(NH2) → BMe2⁺ + NH2 + 2 e⁻", "ωB97M-V": 11.74, "PBE0-D3(BJ)": 11.74, "r²SCAN-D4": 11.6, "B2GP-PLYP-D3(BJ)": 11.75, "CCSD(T)": 11.88}, {"member": "e⁻ + BMe(NH2)2 → BMe(NH2)⁺ + NH2 + 2 e⁻", "ωB97M-V": 11.44, "PBE0-D3(BJ)": 11.46, "r²SCAN-D4": 11.33, "B2GP-PLYP-D3(BJ)": 11.44, "CCSD(T)": 11.55}, {"member": "e⁻ + B(NH2)3 → B(NH2)2⁺ + NH2 + 2 e⁻", "ωB97M-V": 11.07, "PBE0-D3(BJ)": 11.08, "r²SCAN-D4": 10.96, "B2GP-PLYP-D3(BJ)": 11.06, "CCSD(T)": 11.16}], "agreement": {"margin": 0.05, "all methods": {"on_each_member's_sign": {"agree": 3, "disagree": 0}, "on_each_pair's_order": {"agree": 3, "disagree": 0}}, "PBE0-D3(BJ) against ωB97M-V": {"on_each_member's_sign": {"agree": 3, "disagree": 0}, "on_each_pair's_order": {"agree": 3, "disagree": 0}, "mean_difference": 0.01, "mean_absolute_difference_as_percent_of_the_mean_size": 0.1, "mean_absolute_difference_in_changes_between_members_as_percent_of_their_mean_size": 3.0}, "r²SCAN-D4 against ωB97M-V": {"on_each_member's_sign": {"agree": 3, "disagree": 0}, "on_each_pair's_order": {"agree": 3, "disagree": 0}, "mean_difference": -0.12, "mean_absolute_difference_as_percent_of_the_mean_size": 1.1, "mean_absolute_difference_in_changes_between_members_as_percent_of_their_mean_size": 4.5}, "B2GP-PLYP-D3(BJ) against ωB97M-V": {"on_each_member's_sign": {"agree": 3, "disagree": 0}, "on_each_pair's_order": {"agree": 3, "disagree": 0}, "mean_difference": 0.0, "mean_absolute_difference_as_percent_of_the_mean_size": 0.1, "mean_absolute_difference_in_changes_between_members_as_percent_of_their_mean_size": 3.0}, "CCSD(T) against ωB97M-V": {"on_each_member's_sign": {"agree": 3, "disagree": 0}, "on_each_pair's_order": {"agree": 3, "disagree": 0}, "mean_difference": 0.113, "mean_absolute_difference_as_percent_of_the_mean_size": 1.0, "mean_absolute_difference_in_changes_between_members_as_percent_of_their_mean_size": 7.5}}}, {"quantity": "the threshold at 0 K of dissociative attachment, with the electron on what remains, in eV", "methods_and_checks": ["A threshold is the least energy that an electron has to bring for the parts at rest, with no barrier or resonance calculated, and a negative one means that the step gives out energy. Single points in PySCF, in a triple-zeta basis with diffuse functions (quadruple zeta for CCSD(T)), on ωB97X-D3(BJ) structures, with a shared spin–orbit shift and, unless the value is vertical, zero-point energy. A member may never have been made. Each ion has the lowest form that any start reached. Other isomers weren't searched for, and may lie lower. Thresholds of attachment aren't checked against measurements."], "members": [{"member": "e⁻ + BMe2(NH2) → BMe2⁻ + NH2", "ωB97M-V": 5.82, "PBE0-D3(BJ)": 5.78, "r²SCAN-D4": 5.64, "B2GP-PLYP-D3(BJ)": 5.8, "CCSD(T)": 5.64}, {"member": "e⁻ + BMe(NH2)2 → BMe(NH2)⁻ + NH2", "ωB97M-V": 5.52, "PBE0-D3(BJ)": 5.44, "r²SCAN-D4": 5.29, "B2GP-PLYP-D3(BJ)": 5.46, "CCSD(T)": 5.31}, {"member": "e⁻ + B(NH2)3 → B(NH2)2⁻ + NH2", "ωB97M-V": 5.37, "PBE0-D3(BJ)": 5.29, "r²SCAN-D4": 5.14, "B2GP-PLYP-D3(BJ)": 5.31, "CCSD(T)": 5.17}], "agreement": {"margin": 0.05, "all methods": {"on_each_member's_sign": {"agree": 3, "disagree": 0}, "on_each_pair's_order": {"agree": 3, "disagree": 0}}, "PBE0-D3(BJ) against ωB97M-V": {"on_each_member's_sign": {"agree": 3, "disagree": 0}, "on_each_pair's_order": {"agree": 3, "disagree": 0}, "mean_difference": -0.0667, "mean_absolute_difference_as_percent_of_the_mean_size": 1.2, "mean_absolute_difference_in_changes_between_members_as_percent_of_their_mean_size": 8.9}, "r²SCAN-D4 against ωB97M-V": {"on_each_member's_sign": {"agree": 3, "disagree": 0}, "on_each_pair's_order": {"agree": 3, "disagree": 0}, "mean_difference": -0.213, "mean_absolute_difference_as_percent_of_the_mean_size": 3.8, "mean_absolute_difference_in_changes_between_members_as_percent_of_their_mean_size": 11.1}, "B2GP-PLYP-D3(BJ) against ωB97M-V": {"on_each_member's_sign": {"agree": 3, "disagree": 0}, "on_each_pair's_order": {"agree": 3, "disagree": 0}, "mean_difference": -0.0467, "mean_absolute_difference_as_percent_of_the_mean_size": 0.8, "mean_absolute_difference_in_changes_between_members_as_percent_of_their_mean_size": 8.9}, "CCSD(T) against ωB97M-V": {"on_each_member's_sign": {"agree": 3, "disagree": 0}, "on_each_pair's_order": {"agree": 3, "disagree": 0}, "mean_difference": -0.197, "mean_absolute_difference_as_percent_of_the_mean_size": 3.5, "mean_absolute_difference_in_changes_between_members_as_percent_of_their_mean_size": 6.7}}}]}